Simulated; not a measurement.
{"formula": "C6H12N4OS", "space_group": "P-1", "property": "Bader charges", "method": {"name": "r²SCAN+rVV10, with Bader's analysis of the density", "program": "our DFT code", "known_error": "In our tests on over 100 crystals, our DFT code's and VASP's mean charges of an element differed by 0.01 e in the median, and by about 0.3 e at most, in perchlorates, where our DFT code's match a calculation with all the electrons."}, "notes": ["Sites are numbered by element in the order of the structure's list, and are given only where an element's atoms differ by 0.05 e or more.", "A Bader charge is not an oxidation state: in a salt it's usually smaller, and in an alloy it also counts how the atoms share the space.", "Our own script averages the atoms' charges, and gives any maximum of the density on a bond between two like atoms of a non-metal or metalloid to those atoms.", "The remaining notes are on the crystal's structure and ground state.", "In a crystal of molecules, the gap in r²SCAN+rVV10 was typically 35 to 45% narrower than by G₀W₀ in our tests."], "values": {"mean_charges_e": {"C": 0.4, "H": 0.17, "O": -0.78, "N": -0.89, "S": -0.09}, "charges_of_unlike_sites_e": {"C1": 0.34, "C2": -0.04, "C3": 0.67, "C4": 0.82, "C5": 0.66, "C6": -0.03, "H1": 0.06, "H2": 0.08, "H3": 0.03, "H4": 0.47, "H5": 0.08, "H6": 0.06, "H7": 0.06, "H8": 0.47, "H9": 0.04, "H10": 0.05, "H11": 0.05, "H12": 0.6, "N1": -1.29, "N2": -0.8, "N3": -0.86, "N4": -0.62}, "mean_basin_volumes_Å3": {"C": 8.4, "H": 5.1, "O": 16.1, "N": 13.6, "S": 29.4}}, "structure": {"cell": {"a": 5.437, "b": 8.379, "c": 9.514, "alpha": 79.09, "beta": 88.83, "gamma": 86.23}, "sites": [["C", "2i", 0.0236, 0.405, 0.16], ["C", "2i", 0.0459, 0.0404, 0.8062], ["C", "2i", 0.1059, 0.8271, 0.2857], ["C", "2i", 0.1896, 0.2287, 0.3785], ["C", "2i", 0.3215, 0.7495, 0.2254], ["C", "2i", 0.4915, 0.6285, 0.3178], ["H", "2i", 0.003, 0.311, 0.0962], ["H", "2i", 0.0602, 1.0134, 0.1012], ["H", "2i", 0.1045, 0.9454, 0.7465], ["H", "2i", 0.1318, 0.6436, 0.6297], ["H", "2i", 0.1307, 0.5046, 0.8621], ["H", "2i", 0.195, 0.4635, 0.1286], ["H", "2i", 0.2117, 0.0854, 0.8447], ["H", "2i", 0.2687, 0.0834, 0.5724], ["H", "2i", 0.3176, 0.3457, 0.7101], ["H", "2i", 0.4673, 0.5053, 0.2994], ["H", "2i", 0.4578, 0.6317, 0.4301], ["H", "2i", 0.4472, 0.2505, 0.0643], ["O", "2i", 0.4486, 0.2925, 0.9602], ["N", "2i", 0.0212, 0.3374, 0.3115], ["N", "2i", 0.0596, 0.7707, 0.4192], ["N", "2i", 0.1423, 0.1677, 0.5189], ["N", "2i", 0.3489, 0.7905, 0.0883], ["S", "2i", 0.4517, 0.165, 0.3014]], "relaxed_in": "r²SCAN+rVV10", "starting_structure": "a measured one from the Crystallography Open Database"}, "ground_state": {"method": "r²SCAN+rVV10", "program": "our DFT code", "energy_above_hull_meV_per_atom": 252, "magnetic_order": "none"}, "run_times": {"this_property": ["Our DFT code, r²SCAN+rVV10 single point with Bader charges (48 atoms, 96 k-points): 32 s on 16 vCPUs (Intel Xeon)."]}}